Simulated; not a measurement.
{"formula": "AgMn4S8", "space_group": "F-43m", "property": "magnetic moments under pressure", "method": {"name": "r²SCAN, from cells of slightly less and more volume with the shape and atoms relaxed, at 0 K", "program": "dft", "known_error": "In our tests of r²SCAN on three strongly magnetic metals, the net moment's fall with pressure was within 12% of the measured one in two of them, but three times too small in YFe₂, and in 29 crystals whose d ln m/d ln V was 1 or more, another meta-GGA found no magnetic order in half, and typically differed by a factor of two in the rest."}, "notes": ["The remaining notes are on the crystal's structure and ground state.", "Without a U, r²SCAN can turn an insulating sulfide or selenide with moments into a metal, as r²SCAN did GaV₄S₈ in our tests, though most such metals had no gap in HSE06 either.", "r²SCAN can give a metal moments that are too large, or that the real one lacks, and can choose the wrong order."], "values": {"log_moment_slope_with_log_volume": 0.76, "hydrostatic_bulk_modulus_GPa": 61.9}, "structure": {"cell": {"a": 9.974}, "sites": [["Ag", "4a", 0, 0, 0], ["Mn", "16e", 0.3788, 0.3788, 0.3788], ["S", "16e", 0.1393, 0.1393, 0.1393], ["S", "16e", 0.6163, 0.6163, 0.6163]], "relaxed_in": "r²SCAN", "starting_structure": "a calculated one from the Alexandria database"}, "ground_state": {"method": "r²SCAN", "program": "dft", "energy_above_hull_meV_per_atom": 20, "magnetic_order": "ferromagnetic"}, "notes_on_the_results": {"notes": ["With 2% less and more volume (steps of 0.02 in ln V), and the shape and atoms relaxed, in the same magnetic order, the pressure changes by +1.29 and −1.18 GPa, which is a bulk modulus of 61.9 GPa.", "The integral of the spin density's size, which is 1.22 μB per atom, changes by −1.54% when squeezed and by +1.52% when stretched, so d ln m/d ln V is 0.76. The net moment changes by −0.008 and +0.001 μB per formula unit."]}, "run_times": {"this_property": ["r²SCAN relaxation in a fixed cell, 3 runs (13 atoms, 7×7×7 k-mesh, spin-polarised): from 12 s (1 step) to 22 s (4 steps) on 16 vCPUs (AMD EPYC), summing to 56 s."]}}